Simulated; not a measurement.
{"formula": "SrP2O6", "space_group": "P2_1/c", "property": "elastic stiffness", "method": {"name": "r²SCAN, from the stresses under strains of about 1% with the atoms relaxed, at 0 K", "program": "dft", "known_error": "In our tests of r²SCAN on semiconductors and insulators without moments, the bulk modulus was typically 6% from the measured one (167 crystals), and the shear modulus 4%, mostly too high (57)."}, "notes": ["The constants are the independent ones, in Voigt's notation, with x along a and y in the plane of a and b.", "The first three moduli are a polycrystal's, as Hill's means of Reuss's and Voigt's bounds, and they give the sound speeds and the Debye temperature. The hydrostatic bulk modulus is a single crystal's, in the limit of zero pressure. The minimum conductivity is Cahill's estimate of what vibrations alone would carry in the same solid fully disordered, at high temperature, and isn't the crystal's.", "An elastically stable crystal can still have unstable vibrations.", "The remaining notes are on the crystal's structure and ground state.", "The gap in r²SCAN is typically 20 to 30% too narrow, by our tests."], "caution": "The crystal's structure or ground state is in some doubt; see the notes after the results.", "structure": {"cell": {"a": 4.505, "b": 10.923, "c": 10.41, "beta": 91.67}, "sites": [["Sr", "4e", 0.0294, 0.1926, 0.0138], ["P", "4e", 0.0698, 0.5125, 0.7834], ["P", "4e", 0.4358, 0.6519, 0.2071], ["O", "4e", 0.0175, 0.121, 0.6431], ["O", "4e", 0.0411, 0.5141, 0.6398], ["O", "4e", 0.1012, 0.6109, 0.1693], ["O", "4e", 0.395, 0.0279, 0.3306], ["O", "4e", 0.4695, 0.6732, 0.348], ["O", "4e", 0.4985, 0.2485, 0.8858]], "relaxed_in": "r²SCAN", "starting_structure": "a calculated one from the Materials Project"}, "values": {"bulk_modulus_GPa": 52.0, "shear_modulus_GPa": 26.5, "young_modulus_GPa": 68.0, "poisson_ratio": 0.28, "elastically_stable": true, "elastic_constants_GPa": {"C11": 120, "C12": 29.7, "C13": 24.0, "C22": 75.3, "C23": 41.2, "C33": 85.3, "C44": 36.0, "C55": 19.6, "C66": 22.6, "C15": -1.2, "C25": -2.1, "C35": 0.7, "C46": 2.4}, "density_g_per_cm3": 3.19, "hydrostatic_bulk_modulus_GPa": 51.6, "bulk_modulus_bounds_GPa": [51.6, 52.3], "shear_modulus_bounds_GPa": [25.1, 28.0], "universal_anisotropy_index": 0.61, "bulk_over_shear_modulus": 1.96, "young_moduli_along_x_y_z_GPa": [108, 52.3, 62.0], "linear_compressibilities_along_x_y_z_per_TPa": [5.12, 7.7, 6.56], "longitudinal_sound_speed_km_per_s": 5.24, "transverse_sound_speed_km_per_s": 2.89, "mean_sound_speed_km_per_s": 3.22, "debye_temperature_K": 395, "minimum_lattice_thermal_conductivity_W_per_m_K": 1.0}, "measured": ["Measured on Sr(PO3)2 (amorphous): density 3.15 g/cm³ (melt-quenched glass).", "Measured on Sr(PO3)2 (amorphous): density 3.2 g/cm³ (metaphosphate glass)."], "ground_state": {"method": "r²SCAN", "program": "dft", "energy_above_hull_meV_per_atom": 7, "magnetic_order": "none"}, "notes_on_the_results": {"notes": ["The remaining notes are on the crystal's structure and ground state.", "The crystal lies 7 meV per atom above another structure of this formula, a measured one (COD 8104077) in space group P2_1/c too but with its atoms arranged differently."]}, "run_times": {"this_property": ["r²SCAN relaxation in a fixed cell for the elastic constants, 9 runs (36 atoms, 40 k-points): from 22 s (4 steps) to 53 s (7 steps) on 16 vCPUs, summing to 6.1 min."]}}